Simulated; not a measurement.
{"formula": "Y2NiPtBi2", "space_group": "Pm", "property": "relaxed structure and formation energy", "method": {"name": "r²SCAN", "program": "dft", "known_error": "On compounds other than oxides and halides in our tests, it missed measured formation enthalpies by 0.06 eV per atom and volumes by 1.6% on average. Its competing phases and elements may have used any of our builds. Put on one zero, their energies agreed within 0.13 meV per atom in nine of ten, but about one magnetic run in fifty ended in another state."}, "notes": ["A learned potential took the relaxation's first steps, and DFT finished it. No distortion of lower symmetry was looked for, except any that an order of spins or orbitals brings, so the crystal may be unstable against one.", "The values with spin–orbit coupling rest on a further run, with no atom moved. All the others leave it out. In our tests on four compounds of Pb, formation energies lay 0.12 eV per atom below measured enthalpies on average without the coupling, and 0.03 below with it.", "The hull is built from a list of measured and predicted phases of these elements, in the same method. Most of those were relaxed by a learned potential and then loosely by DFT, which in a few left the potential's cell as it was.", "In our tests the cohesive energies of 22 transition metals missed by 0.4 eV per atom on average, and a compound carries its elements' errors in proportion.", "Without spin–orbit coupling, which lowers free atoms of Tl, Pb, Bi and Po, the cohesive energy is too high.", "A label such as Y1 counts that element's sites, in the structure's order.", "Our list of phases has no other structure of this formula, so none was compared."], "caution": "Some of these results are doubtful; see the notes after them.", "values": {"formation_energy_eV_per_atom": -0.951, "energy_above_hull_meV_per_atom": 11, "cohesive_energy_eV_per_atom": 4.81, "band_gap_eV": 0.0, "states_at_fermi_level_per_eV_per_atom": 0.004, "unenhanced_sommerfeld_coefficient_mJ_per_K2_per_mol_of_atoms": 0.01, "density_g_per_cm3": 9.87, "volume_Å3_per_atom": 23.82, "magnetic_order": "none", "formation_energy_with_spin_orbit_eV_per_atom": -0.9, "band_gap_with_spin_orbit_eV": 0.0, "states_at_fermi_level_with_spin_orbit_per_eV_per_atom": 0.013, "dimensions_of_bonding": 3, "is_polar": true, "nearest_neighbours_Å": {"Ni–Bi": 2.76, "Y–Ni": 2.81, "Y–Pt": 2.85, "Pt–Bi": 2.86}, "neighbours": {"Y1": "4 Ni (1 at 2.82, 2 at 2.83 and 1 at 2.85 Å) and 6 Bi (1 at 3.22, 1 at 3.23 and 4 at 3.24 Å)", "Y2, Y5 and Y8": "2 Ni at 2.83 to 2.85 Å, 2 Pt at 2.86 to 2.90 Å and 6 Bi at 3.20 to 3.42 Å", "Y3, Y4 and Y6": "1 Ni at 2.81 to 2.84 Å, 3 Pt at 2.86 to 2.91 Å and 6 Bi at 3.26 to 3.40 Å", "Y7": "3 Ni (1 at 2.83 and 2 at 2.84 Å), 1 Pt at 2.85 Å and 6 Bi at 3.22 to 3.34 Å", "Ni1, Ni2, Ni3 and Ni4": "4 Bi at 2.76 to 2.85 Å and 4 Y at 2.81 to 2.85 Å", "Pt1, Pt3 and Pt4": "4 Bi at 2.86 to 2.93 Å and 4 Y at 2.86 to 2.91 Å", "Pt2": "4 Y (1 at 2.85, 2 at 2.86 and 1 at 2.87 Å) and 4 Bi (1 at 2.89, 2 at 2.90 and 1 at 2.92 Å)", "Bi1": "1 Ni at 2.81 Å, 3 Pt at 2.88 Å and 6 Y (3 at 3.26 and 3 at 3.38 Å)", "Bi2 and Bi8": "3 Ni at 2.83 to 2.85 Å, 1 Pt at 2.93 Å and 6 Y at 3.22 to 3.31 Å", "Bi3, Bi4 and Bi6": "2 Ni at 2.76 to 2.81 Å, 2 Pt at 2.89 to 2.91 Å and 6 Y at 3.20 to 3.42 Å", "Bi5": "3 Ni (1 at 2.78 and 2 at 2.82 Å), 1 Pt at 2.92 Å and 6 Y at 3.23 to 3.34 Å", "Bi7": "4 Pt (3 at 2.86 and 1 at 2.89 Å) and 6 Y (3 at 3.33 and 3 at 3.34 Å)"}, "lowest_mixture_of_other_formulas": [{"formula": "YNiBi", "space_group": "F-43m", "share_of_atoms": 0.5, "formation_energy_eV_per_atom": -0.755, "structure_is_from": "the Materials Project"}, {"formula": "YPtBi", "space_group": "F-43m", "share_of_atoms": 0.5, "formation_energy_eV_per_atom": -1.168, "structure_is_from": "the Materials Project"}], "energy_above_that_mixture_meV_per_atom": 11}, "structure": {"cell": {"a": 8.076, "b": 4.655, "c": 15.436, "beta": 99.9}, "sites": [["Y", "1a", 0, 0, 0], ["Y", "1a", 0.2462, 0, 0.752], ["Y", "1a", 0.4948, 0, 0.5022], ["Y", "1a", 0.7468, 0, 0.2447], ["Y", "1b", -0.0003, 0.5, 0.5021], ["Y", "1b", 0.2447, 0.5, 0.245], ["Y", "1b", 0.4979, 0.5, 0.0013], ["Y", "1b", 0.7519, 0.5, 0.7528], ["Ni", "1a", 0.1842, 0, 0.5645], ["Ni", "1a", 0.686, 0, 0.06], ["Ni", "1a", 0.9367, 0, 0.8147], ["Ni", "1b", 0.1844, 0.5, 0.0601], ["Pt", "1a", 0.434, 0, 0.3111], ["Pt", "1b", 0.4364, 0.5, 0.814], ["Pt", "1b", 0.6854, 0.5, 0.5642], ["Pt", "1b", 0.9346, 0.5, 0.3112], ["Bi", "1a", 0.1234, 0, 0.3796], ["Bi", "1a", 0.3707, 0, 0.1186], ["Bi", "1a", 0.6337, 0, 0.8788], ["Bi", "1a", 0.8828, 0, 0.6302], ["Bi", "1b", 0.1162, 0.5, 0.8775], ["Bi", "1b", 0.3632, 0.5, 0.6239], ["Bi", "1b", 0.6221, 0.5, 0.3745], ["Bi", "1b", 0.8713, 0.5, 0.1184]], "relaxed_in": "r²SCAN", "before_relaxation": {"source": "a calculated one from the Open Quantum Materials Database", "space_group": "Pm", "cell": {"a": 8.129, "b": 4.686, "c": 15.537, "beta": 99.91}, "sites": [["Y", "1a", 0, 0, 0], ["Y", "1a", 0.2467, 0, 0.752], ["Y", "1a", 0.4959, 0, 0.5021], ["Y", "1a", 0.7475, 0, 0.2448], ["Y", "1b", 0.0004, 0.5, 0.5019], ["Y", "1b", 0.2454, 0.5, 0.2451], ["Y", "1b", 0.4979, 0.5, 0.0012], ["Y", "1b", 0.7519, 0.5, 0.7526], ["Ni", "1a", 0.1851, 0, 0.5644], ["Ni", "1a", 0.686, 0, 0.0601], ["Ni", "1a", 0.937, 0, 0.8145], ["Ni", "1b", 0.1844, 0.5, 0.0601], ["Pt", "1a", 0.4347, 0, 0.311], ["Pt", "1b", 0.4364, 0.5, 0.8139], ["Pt", "1b", 0.6862, 0.5, 0.5643], ["Pt", "1b", 0.9354, 0.5, 0.3111], ["Bi", "1a", 0.1243, 0, 0.3796], ["Bi", "1a", 0.371, 0, 0.1187], ["Bi", "1a", 0.6337, 0, 0.8787], ["Bi", "1a", 0.8834, 0, 0.6301], ["Bi", "1b", 0.1162, 0.5, 0.8774], ["Bi", "1b", 0.3639, 0.5, 0.6239], ["Bi", "1b", 0.6228, 0.5, 0.3744], ["Bi", "1b", 0.8715, 0.5, 0.1184]]}}, "notes_on_the_results": {"notes": ["The states at the Fermi level are averaged over about 0.1 eV. The mesh of k-points doesn't resolve so few, so they and the Sommerfeld coefficient are only rough.", "The formation energy is relative to hcp Y (ferromagnetic in r²SCAN, unlike the real metal; the moments lower that metal by about 40 meV per Y atom), ferromagnetic fcc Ni, fcc Pt and rhombohedral Bi.", "No lower state came from starting with parallel spins.", "Any gap is under 0.05 eV, as the valence and conduction bands touch or nearly do. They are at most 0.01 eV apart.", "With spin–orbit coupling any gap is at most 0.04 eV.", "Its bands, in r²SCAN, touch or overlap only slightly, and that functional can close a real gap."]}, "run_times": {"relaxation_and_ground_state": ["The learned potential PET-OMat, first guess at the structure, which DFT may not use (24 atoms): 9 s on 4 vCPUs (AMD EPYC).", "r²SCAN single point, 5 runs (24 atoms): from 34 s (18 k-points, spin-polarised) to 90 s (70 k-points, spin-polarised, light settings) on 16 vCPUs (Intel Xeon), summing to 5.1 min.", "r²SCAN relaxation (24 atoms, 64 k-points, 4 steps): 52 s on 16 vCPUs (Intel Xeon).", "r²SCAN single point with band energies, 3 runs (24 atoms, 84 k-points): from 29 s (bands at 5 k-points) to 3.1 min (bands at 128 k-points) on 16 vCPUs (Intel Xeon), summing to 4.2 min.", "r²SCAN single point with density of states (24 atoms, 40 k-points, 320-point k-mesh for the density of states): 1.8 min on 16 vCPUs (Intel Xeon).", "r²SCAN+SOC single point with density of states (24 atoms, 40 k-points, 320-point k-mesh for the density of states): 42 min on 16 vCPUs (Intel Xeon).", "r²SCAN+SOC single point with band energies (24 atoms, 40 k-points, bands at 13 k-points): 78 s on 16 vCPUs (AMD EPYC).", "Together these used 15 vCPU-hours."]}}